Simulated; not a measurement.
{"material": "amorphous As₁₇Se₅₈Te₁₃S₁₂", "nominal_atomic_percent": {"As": 17.0, "S": 12.0, "Se": 58.0, "Te": 13.0}, "how_its_cells_were_made": "A learned potential (a NEP) cooled 6 melts of about 100 atoms (starting temperature 1200 K) at 0.7 K/ps, under 0.3 GPa, and another, PET-MAD, annealed them. VASP, in r²SCAN+rVV10 without spin, then relaxed each glass's atoms and volume at 0 K. The melts were cooled under a load, which was chosen to bring six trial glasses near their measured densities. So fast a quench leaves more disorder than a real glass has, and the composition may really crystallise or unmix.", "cell": "Number 3 of 6. One cell's values scatter about the glass's.", "atoms_in_the_cell": {"As": 16, "S": 12, "Se": 57, "Te": 13}, "structure": {"method": "A learned potential's quench, last relaxed in r²SCAN+rVV10 by our DFT code.", "cubic_cell_side_angstrom": 14.349, "positions_angstrom": {"As": [[0.1, 6.9, 10.0], [2.65, 6.79, 6.19], [10.6, 12.6, 11.62], [3.51, 6.84, 9.74], [1.47, 13.45, 2.79], [11.51, 4.61, 11.4], [4.79, 4.21, 3.02], [1.7, 5.6, 0.12], [1.94, 12.93, 13.54], [2.1, 14.17, 10.41], [9.29, 7.27, 10.55], [9.47, 2.59, 14.33], [1.04, 9.88, 7.96], [14.18, 3.45, 3.66], [11.62, 10.06, 13.5], [6.62, 7.04, 2.88]], "S": [[6.73, 5.01, 3.86], [4.7, 1.92, 10.92], [9.33, 5.21, 11.5], [2.3, 4.86, 12.41], [7.66, 2.95, 9.55], [7.62, 14.07, 12.96], [14.08, 11.45, 8.94], [3.82, 3.4, 4.95], [2.58, 11.18, 12.28], [10.05, 10.42, 11.87], [3.73, 7.33, 4.25], [7.12, 5.0, 0.38]], "Se": [[13.62, 10.56, 12.19], [5.5, 11.26, 6.54], [11.36, 1.38, 13.41], [8.36, 6.68, 1.09], [7.58, 7.82, 4.93], [11.77, 4.84, 8.96], [14.11, 0.38, 10.39], [1.9, 8.34, 10.76], [2.39, 10.65, 4.63], [0.76, 7.81, 14.13], [8.18, 1.25, 5.44], [11.86, 2.78, 3.86], [0.62, 0.73, 1.2], [4.77, 12.92, 3.35], [6.67, 12.52, 2.05], [7.23, 8.52, 12.83], [1.7, 5.43, 8.91], [14.06, 2.26, 8.9], [4.22, 4.95, 6.46], [7.37, 4.2, 7.75], [8.95, 14.07, 7.12], [11.06, 12.64, 9.21], [8.94, 1.24, 1.9], [2.38, 8.75, 3.2], [10.99, 10.44, 2.67], [2.24, 11.73, 1.25], [13.73, 8.1, 7.99], [5.56, 1.99, 2.44], [4.32, 1.92, 0.44], [0.01, 5.05, 5.45], [8.67, 9.67, 8.33], [10.24, 12.17, 1.25], [6.96, 6.97, 10.07], [7.97, 10.31, 14.14], [4.26, 7.88, 7.69], [0.82, 1.7, 5.07], [8.19, 10.05, 4.43], [13.7, 4.29, 14.1], [2.81, 2.06, 9.77], [6.25, 1.26, 9.47], [3.89, 7.05, 0.03], [10.42, 6.71, 8.43], [12.0, 10.49, 8.88], [8.42, 13.39, 11.0], [11.55, 7.67, 13.22], [13.58, 12.61, 3.21], [13.9, 12.74, 13.04], [13.38, 0.36, 5.8], [2.23, 2.45, 1.38], [13.0, 7.42, 0.74], [2.38, 12.89, 8.36], [11.01, 2.23, 11.22], [12.36, 1.76, 7.42], [0.38, 10.75, 5.79], [7.59, 1.92, 12.92], [5.71, 13.35, 5.44], [6.38, 10.2, 1.6]], "Te": [[11.18, 0.05, 2.23], [10.53, 12.73, 5.65], [9.24, 3.4, 6.23], [5.46, 5.67, 13.05], [10.72, 4.68, 2.5], [13.49, 10.31, 1.97], [10.03, 9.96, 6.33], [11.01, 6.77, 4.25], [4.92, 11.87, 12.31], [13.74, 7.16, 4.1], [5.83, 9.53, 10.85], [0.66, 3.07, 12.34], [4.82, 12.05, 8.86]]}}, "density": {"method": "The volume that VASP's r²SCAN+rVV10 gave after the learned potential's quench.", "known_error": "It was about 4% under the measured density in 32 chalcogenide glasses and films.", "g_per_cm3": 4.35}, "thermal_conductivity": {"method": "Calculated by the harmonic theory of Allen and Feldman, in r²SCAN+rVV10 without spin, by our plane-wave PAW DFT code. That relaxed the cell's atoms again at its volume, to 0.003 eV/Å, and found its force constants by perturbation theory, at 300 eV and Γ. They were interpolated to 4×4×4 wavevectors. The long-ranged forces of the Born charges are left out in this cell, where the filled and empty levels at that k-point, which may be a defect's, lie within 0.5 eV, and the levels there are smeared by 0.05 eV. A mode's diffusivity sums its couplings to the others by the heat flux, and we gave that sum's delta function a Gaussian's standard deviation of 0.36 meV, which is four spacings of the lower half of the modes. The modes have Bose–Einstein statistics, and the structure is frozen at every temperature. Anharmonicity, the long free paths of sound waves, any electrons' heat and a film's interfaces are left out.", "known_error": "It usually reads low, and it failed its check on changes. For about 35 chalcogenide glasses and films at room temperature, it gave a median of about 0.75 of the measured value, and 0.6 to 1.15 for eight in ten. Most bulk selenides read about 0.7, as did Ge₂Sb₂Te₅, the best-measured film, while one laboratory's films and two Te-rich glasses mostly read high. It followed the changes among bulk Ge–Ga–Se glasses, but among like tellurides it did worse than assuming none. Other temperatures are unchecked, and many such glasses soften or crystallise below 600 K.", "cautions": ["Some of these results are doubtful; see the notes after them."], "at_300_k_w_per_m_k": 0.133, "along_x_y_and_z_at_300_k_w_per_m_k": [0.134, 0.137, 0.129], "by_temperature_w_per_m_k": {"100 K": 0.124, "150 K": 0.129, "200 K": 0.132, "250 K": 0.133, "300 K": 0.133, "400 K": 0.134, "500 K": 0.134, "600 K": 0.134}, "notes_on_the_results": {"cautions": ["In this cell, some interpolated modes away from Γ are imaginary, and are left out."]}}, "run_times": ["r²SCAN+rVV10 relaxation, perturbation theory and Allen–Feldman sums in our DFT code (98 atoms): 885 s on 16 vCPUs (AMD EPYC)."]}